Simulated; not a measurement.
{"formula": "BiSb3Te6", "space_group": "Cm", "property": "band gap", "method": {"name": "HSE06, without phonons or spin–orbit coupling, but for the values that name the coupling", "program": "dft", "known_error": "In our tests on 56 compounds of Tl, Pb or Bi, HSE06 without spin–orbit coupling missed the measured gap by 0.5 eV on average, and was usually too wide."}, "notes": ["The change that spin–orbit coupling makes to the gap is from HSE06 made self-consistent with it.", "The gap with the coupling is the one to compare with measurement.", "In our tests on 16 gaps under 4 eV, HSE06 with the coupling was 0.2 eV narrower than measured on average, and it can be 1 eV narrower in an ionic crystal.", "The remaining notes are on the crystal's structure and ground state.", "The ground state's two gaps alone don't show whether spin–orbit coupling has inverted the bands."], "caution": "Some of these results are doubtful; see the notes after them.", "structure": {"cell": {"a": 20.88, "b": 4.313, "c": 7.473, "beta": 96.87}, "sites": [["Bi", "2a", 0, 0, 0], ["Sb", "2a", 0.1931, 0, 0.3981], ["Sb", "2a", 0.4961, 0, 0.5022], ["Sb", "2a", 0.6881, 0, 0.8981], ["Te", "2a", 0.095, 0, 0.6962], ["Te", "2a", 0.2715, 0, 0.0896], ["Te", "2a", 0.4147, 0, 0.7988], ["Te", "2a", 0.5965, 0, 0.2028], ["Te", "2a", 0.7718, 0, 0.5937], ["Te", "2a", 0.9153, 0, 0.3132]], "relaxed_in": "r²SCAN+rVV10", "starting_structure": "a calculated one from the Alexandria database"}, "values": {"band_gap_eV": 0.52, "gap_type": "direct", "valence_top_at": "Γ", "conduction_bottom_at": "Γ", "least_direct_gap_eV": 0.52, "band_gap_with_spin_orbit_eV": 0.12, "least_direct_gap_with_spin_orbit_eV": 0.12}, "measured": ["Measured on Bi(SbTe2)3 (alloy, R-3m): band gap 0.17 eV (FTIR absorption edge)."], "ground_state": {"method": "r²SCAN+rVV10", "program": "dft", "energy_above_hull_meV_per_atom": 0, "band_gap_eV": 0.37, "band_gap_with_spin_orbit_eV": 0.08, "magnetic_order": "none"}, "notes_on_the_results": {"notes": ["In so narrow a gap the coupling may have inverted the bands, which this calculation doesn't check."]}, "run_times": {"this_property": ["HSE06 single point with band energies, 3 runs (10 atoms): from 48 s (15 k-points, bands at 8 k-points) to 76 s (64 k-points, bands at 7 k-points) on 16 vCPUs (AMD EPYC), summing to 2.9 min.", "HSE06+SOC single point with band energies, 5 runs (10 atoms, 36 k-points): from 4.7 min (bands at 2 k-points) to 9.4 min (bands at 11 k-points) on 32 vCPUs (AMD EPYC), summing to 35 min.", "Together these used 19 vCPU-hours."]}}